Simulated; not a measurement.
{"material": "amorphous Al₂O₃ on monolayer MoS₂", "family": "amorphous insulators on monolayer channels", "design": {"channel": "MoS2", "host": "Al", "guest": "Al", "share": 0.4, "nitrogen": 0}, "what": "one periodic stack of amorphous Al₂O₃ and monolayer MoS₂, with two interfaces", "formula": "Al54Mo12H8O85S24", "method": "A stack is periodic, with one perfect trigonal prismatic sheet of 12 formula units between the two faces of a film of the insulator. The film was melted and quenched alone by the learned potential PET-MAD, with every mass set to 25 u, and four hydrogens on each face, which extra anions balance (two H₂O in an oxide). Restraints kept it within 21 Å, the anions apart, and each hydrogen on an anion near its face. That potential, with D3's dispersion, laid the sheet on the film and set the stack's height. Then r²SCAN+rVV10 relaxed its atoms for up to about eight steps at Γ, and r²SCAN at one other k-point lined up the sheet and the film's middle by the potentials at their atoms. The insulator's edges are medians over 6 cells of the glass alone, which PET-MAD quenched and r²SCAN relaxed. They are from PBE0 with 1/ε∞ of exact exchange, in one snapshot of PET-MAD's zero-point and 300 K vibrations. The sheet is cut from the 2H crystal, as r²SCAN+rVV10 relaxes that. Its edges are the free sheet's in HSE06, each moved as spin–orbit coupling moves r²SCAN's. The code is our DFT code, but for the crystal, the spin–orbit shifts and the glass's ε∞, which are VASP's.", "check_against_measurements": {"summary": "This method failed its check, against 20 barriers for holes by photoemission on MoS₂ and WS₂ of one or more layers. A change of insulator was 1.31 eV off (root mean square), where 0.5 was allowed and predicting no change gives 1.28. The values were 1.0 eV off, and the worst, one each of TiO₂ and ZnO, 2.5 eV. Three changes of channel on silica were 0.95 eV off, against 0.57. Six conduction edges by internal photoemission were from 0.4 eV too low to 1.4 eV too high. These figures are from before hydrogen was tethered to the anions in the melt. The channel's gap, which the barrier for electrons subtracts, is unchecked, as are the density, the permittivity and the bonds.", "properties": {}}, "caveats": ["The barriers rest on the dipoles of the film's faces, which the potential and the assumed amount of hydrogen set, and the standard errors leave that out. The potential feels no long-range field, and nothing keeps a film unpolarised. So a stack's barriers are for the film's middle, between faces whose own can differ by 2 eV. An insulator that is grown on a sheet may meet it quite differently, and its screening of the sheet's gap isn't included.", "A stack has a gap if r²SCAN gives it over 0.3 eV at its one k-point. The others are averaged in, and the mean is unsound if they are the majority.", "By our own rule, a cell is partly crystallised if its cations' strongest Bragg peak is over half a perfect crystal's. Glassy ones have 0.15 to 0.4 of it, and some lie between.", "The hybrid's gaps of these glasses can miss those of real films by about 2 eV either way. Silica's is 9.9 eV against a measured 8.9 (Afanas'ev and Stesmans, 2000).", "The quick quench leaves defects in some films, such as molecules of water, or silicon with under four anions."], "against_photoemission": "In this design's mean, the insulator's conduction edge over the channel's valence edge is 0.23 eV above one group's measured value, and the barrier for holes is 0.39 eV below one group's measured value. In this design's estimate for four sheets, against channels of more than one layer, the barrier for holes is 0.30 eV above the median of 2 series of measurements (whose values span 0.0 eV).", "this_stack": {"electron_barrier_ev": 1.684, "hole_barrier_ev": 3.477, "r2scan_gap_at_one_k_point_ev": 2.113}, "mean_of_all_stacks": {"electron_barrier_ev": 2.238, "hole_barrier_ev": 2.924, "percent_with_a_gap": 100.0}, "partly_crystallised": false, "strongest_bragg_peak_of_the_cations": 0.227, "closest_pair_across_without_hydrogen": {"atoms": "S–O", "angstrom": 2.87}, "hydrogens_on_no_anion": 0, "quench_ps": 15.0, "structure_from_learned_potential": {"lattice_angstrom": [[11.0, 0.0, 0.0], [-5.5, 9.526, 0.0], [0.0, 0.0, 25.871]], "sites_fractional": [["Mo", 0.165, 0.6696, 0.053], ["S", 0.8322, 0.3364, 0.9923], ["S", 0.8324, 0.3374, 0.1126], ["Mo", 0.3327, 0.0048, 0.0531], ["S", 0.0, 0.6707, 0.9927], ["S", 0.9988, 0.6699, 0.1129], ["Mo", 0.1645, 0.169, 0.052], ["S", 0.8335, 0.8371, 0.9929], ["S", 0.8334, 0.8375, 0.1127], ["Mo", 0.3319, 0.5025, 0.0523], ["S", 0.9977, 0.1698, 0.9923], ["S", 0.9991, 0.1706, 0.1126], ["Mo", 0.4999, 0.8367, 0.0532], ["S", 0.1652, 0.5033, 0.9926], ["S", 0.1654, 0.5025, 0.1126], ["Mo", 0.4991, 0.3361, 0.0523], ["S", 0.1662, 0.0025, 0.9924], ["S", 0.1659, 0.0045, 0.1129], ["Mo", 0.6672, 0.6702, 0.0529], ["S", 0.3322, 0.3361, 0.9918], ["S", 0.3306, 0.3358, 0.1116], ["Mo", 0.8326, 0.0037, 0.0527], ["S", 0.5008, 0.6698, 0.9931], ["S", 0.499, 0.6687, 0.1129], ["Mo", 0.666, 0.1703, 0.0527], ["S", 0.3323, 0.8382, 0.994], ["S", 0.3325, 0.8373, 0.113], ["Mo", 0.8333, 0.5033, 0.0523], ["S", 0.499, 0.1692, 0.9925], ["S", 0.4997, 0.1709, 0.1128], ["Mo", 1.0, 0.8369, 0.0529], ["S", 0.6668, 0.5039, 0.9923], ["S", 0.6673, 0.5037, 0.1122], ["Mo", 0.9979, 0.3361, 0.0526], ["S", 0.6654, 0.0029, 0.9928], ["S", 0.6663, 0.0041, 0.1128], ["Al", 0.9853, 0.1336, 0.7254], ["O", 0.0709, 0.3076, 0.7673], ["O", 0.4678, 0.3669, 0.2062], ["O", 0.6356, 0.4782, 0.7666], ["O", 0.1051, 0.3423, 0.5982], ["O", 0.9176, 0.0367, 0.4278], ["Al", 0.5229, 0.5409, 0.7457], ["O", 0.0651, 0.0265, 0.361], ["O", 0.8594, 0.8293, 0.2985], ["Al", 0.7186, 0.6751, 0.3411], ["O", 0.5986, 0.8334, 0.6402], ["O", 0.185, 0.5656, 0.4589], ["O", 0.3449, 0.4885, 0.5254], ["O", 0.695, 0.309, 0.7292], ["Al", 0.3326, 0.6325, 0.5003], ["O", 0.5995, 0.6722, 0.5721], ["O", 0.8537, 0.1943, 0.5953], ["Al", 0.5226, 0.5021, 0.5274], ["O", 0.0953, 0.6493, 0.8468], ["Al", 0.4547, 0.2544, 0.3742], ["Al", 0.0504, 0.3876, 0.4639], ["O", 0.0862, 0.9087, 0.5926], ["Al", 0.8066, 0.4279, 0.5112], ["Al", 0.1133, 0.1842, 0.3982], ["Al", 0.2202, 0.2073, 0.4933], ["O", 0.1012, 0.3112, 0.3557], ["Al", 0.4334, 0.2361, 0.6194], ["Al", 0.3862, 0.7272, 0.757], ["O", 0.0819, 0.5858, 0.6291], ["O", 0.398, 0.0814, 0.394], ["O", 0.3343, 0.8366, 0.3996], ["O", 0.3664, 0.8857, 0.6192], ["Al", 0.9832, 0.1429, 0.5956], ["Al", 0.2627, 0.9466, 0.4335], ["O", 0.4797, 0.7466, 0.4678], ["Al", 0.665, 0.3332, 0.7975], ["Al", 0.6868, 0.1498, 0.7127], ["O", 0.8291, 0.0596, 0.3281], ["Al", 0.9611, 0.0143, 0.3069], ["O", 0.0652, 0.5696, 0.3699], ["O", 0.6057, 0.1393, 0.8097], ["O", 0.2875, 0.3127, 0.8413], ["O", 0.3811, 0.7094, 0.892], ["O", 0.7989, 0.3741, 0.5853], ["O", 0.598, 0.9785, 0.5557], ["Al", 0.1464, 0.3092, 0.2866], ["O", 0.3145, 0.2864, 0.3862], ["O", 0.0141, 0.5571, 0.7354], ["Al", 0.7295, 0.1259, 0.2955], ["Al", 0.0099, 0.6513, 0.6783], ["O", 0.5061, 0.1645, 0.5739], ["O", 0.5556, 0.0271, 0.3129], ["Al", 0.5328, 0.6497, 0.6361], ["O", 0.9187, 0.8296, 0.4929], ["Al", 0.2636, 0.689, 0.8452], ["O", 0.0898, 0.8128, 0.4172], ["Al", 0.2725, 0.6912, 0.6236], ["Al", 0.2408, 0.3933, 0.7944], ["O", 0.6099, 0.0987, 0.6523], ["Al", 0.535, 0.6725, 0.419], ["Al", 0.9845, 0.3858, 0.3479], ["O", 0.5436, 0.7096, 0.7622], ["O", 0.7926, 0.1834, 0.2336], ["O", 0.591, 0.3561, 0.6479], ["Al", 0.685, 0.8914, 0.7664], ["O", 0.6593, 0.8075, 0.379], ["Al", 0.789, 0.6693, 0.4659], ["O", 0.0651, 0.1424, 0.2634], ["O", 0.9293, 0.7369, 0.7865], ["O", 0.6357, 0.6033, 0.2804], ["O", 0.2812, 0.5736, 0.7963], ["O", 0.0282, 0.0988, 0.6587], ["Al", 0.7264, 0.4729, 0.6067], ["O", 0.6988, 0.9613, 0.8278], ["Al", 0.7065, 0.3903, 0.335], ["O", 0.3482, 0.5749, 0.6293], ["O", 0.3506, 0.3827, 0.7423], ["O", 0.8026, 0.3019, 0.3249], ["Al", 0.7646, 0.9864, 0.3913], ["O", 0.055, 0.8375, 0.6936], ["Al", 0.9514, 0.6427, 0.3941], ["Al", 0.3732, 0.219, 0.8456], ["Al", 0.2843, 0.4266, 0.5889], ["O", 0.8585, 0.5526, 0.4591], ["O", 0.8531, 0.9572, 0.5741], ["Al", 0.7233, 0.2355, 0.4253], ["O", 0.857, 0.9453, 0.7436], ["Al", 0.298, 0.1941, 0.7327], ["O", 0.6892, 0.4951, 0.543], ["O", 0.6512, 0.056, 0.4105], ["O", 0.5517, 0.5419, 0.3762], ["O", 0.5904, 0.5756, 0.683], ["Al", 0.2391, 0.6528, 0.3978], ["Al", 0.3723, 0.4556, 0.358], ["O", 0.8542, 0.4166, 0.8072], ["Al", 0.486, 0.9848, 0.3735], ["O", 0.3718, 0.9916, 0.4963], ["Al", 0.9727, 0.6093, 0.8004], ["O", 0.6092, 0.6037, 0.4714], ["O", 0.1015, 0.1314, 0.5469], ["O", 0.5321, 0.3252, 0.3114], ["O", 0.355, 0.5935, 0.3818], ["O", 0.3994, 0.1612, 0.7766], ["O", 0.0506, 0.4013, 0.2774], ["Al", 0.6695, 0.8658, 0.5747], ["Al", 0.5011, 0.4385, 0.267], ["O", 0.8288, 0.5689, 0.6615], ["O", 0.866, 0.2095, 0.7188], ["O", 0.3049, 0.7192, 0.5514], ["O", 0.8436, 0.7422, 0.4021], ["Al", 0.6805, 0.4569, 0.7023], ["O", 0.3001, 0.1355, 0.6667], ["O", 0.3494, 0.7508, 0.6943], ["O", 0.1168, 0.0782, 0.7478], ["Al", 0.4153, 0.0211, 0.814], ["Al", 0.4857, 0.1794, 0.5061], ["Al", 0.9919, 0.9378, 0.5457], ["O", 0.3426, 0.0571, 0.8666], ["Al", 0.9851, 0.8845, 0.75], ["O", 0.333, 0.4133, 0.2912], ["Al", 0.5008, 0.9107, 0.666], ["Al", 0.9723, 0.3885, 0.5876], ["O", 0.8221, 0.5663, 0.3429], ["O", 0.4102, 0.2866, 0.4978], ["O", 0.5974, 0.9658, 0.7303], ["O", 0.1709, 0.0548, 0.4542], ["O", 0.1365, 0.2865, 0.4588], ["Al", 0.4075, 0.9082, 0.5509], ["O", 0.6717, 0.2532, 0.4907], ["O", 0.9664, 0.4104, 0.519], ["O", 0.6329, 0.3131, 0.3965], ["O", 0.4009, 0.3641, 0.5933], ["Al", 0.9486, 0.374, 0.7563], ["O", 0.564, 0.3376, 0.8546], ["Al", 0.6748, 0.1545, 0.5884], ["O", 0.364, 0.8423, 0.8007], ["O", 0.9096, 0.3241, 0.4183], ["Al", 0.9934, 0.917, 0.4235], ["Al", 0.1181, 0.9916, 0.6511], ["H", 0.9715, 0.3521, 0.2534], ["H", 0.5317, 0.3429, 0.1904], ["H", 0.8117, 0.7843, 0.2666], ["H", 0.801, 0.1253, 0.2078], ["H", 0.6509, 0.9022, 0.8571], ["H", 0.3809, 0.7544, 0.9238], ["H", 0.5907, 0.4295, 0.8678], ["H", 0.6591, 0.0949, 0.8231]]}, "structure_after_r2scan": {"lattice_angstrom": [[11.0, 0.0, 0.0], [-5.5, 9.526, 0.0], [0.0, 0.0, 25.871]], "sites_fractional": [["Mo", 0.1685, 0.6761, 0.0517], ["S", 0.8352, 0.3426, 0.9907], ["S", 0.8361, 0.3438, 0.1116], ["Mo", 0.3355, 0.0109, 0.0519], ["S", 0.0029, 0.677, 0.991], ["S", 0.0017, 0.6759, 0.1118], ["Mo", 0.1684, 0.1763, 0.0509], ["S", 0.836, 0.843, 0.9913], ["S", 0.8364, 0.8437, 0.1121], ["Mo", 0.3355, 0.5096, 0.0512], ["S", 0.0016, 0.1761, 0.9907], ["S", 0.0025, 0.1769, 0.1116], ["Mo", 0.5025, 0.8428, 0.0521], ["S", 0.1691, 0.5102, 0.9909], ["S", 0.1686, 0.509, 0.1117], ["Mo", 0.5021, 0.3435, 0.0514], ["S", 0.1692, 0.0095, 0.991], ["S", 0.1687, 0.0109, 0.112], ["Mo", 0.6697, 0.6765, 0.0519], ["S", 0.3358, 0.3432, 0.9905], ["S", 0.334, 0.3425, 0.1111], ["Mo", 0.8358, 0.0099, 0.0514], ["S", 0.5041, 0.6764, 0.9919], ["S", 0.5021, 0.6753, 0.1123], ["Mo", 0.6691, 0.1767, 0.0515], ["S", 0.3354, 0.8445, 0.9924], ["S", 0.3351, 0.8431, 0.1122], ["Mo", 0.8359, 0.5099, 0.051], ["S", 0.5021, 0.1766, 0.9913], ["S", 0.5028, 0.1775, 0.1119], ["Mo", 0.0028, 0.8434, 0.0516], ["S", 0.6688, 0.51, 0.9908], ["S", 0.6698, 0.5095, 0.1116], ["Mo", 0.0021, 0.3431, 0.0511], ["S", 0.6682, 0.0091, 0.9912], ["S", 0.6696, 0.0102, 0.1119], ["Al", 0.9841, 0.1328, 0.7262], ["O", 0.0715, 0.3086, 0.767], ["O", 0.4833, 0.3708, 0.2054], ["O", 0.6357, 0.478, 0.7668], ["O", 0.1038, 0.341, 0.598], ["O", 0.9163, 0.0342, 0.4283], ["Al", 0.5233, 0.5409, 0.7464], ["O", 0.0639, 0.0248, 0.3611], ["O", 0.8583, 0.8284, 0.2986], ["Al", 0.718, 0.6748, 0.3413], ["O", 0.5977, 0.8316, 0.6402], ["O", 0.1838, 0.5632, 0.4586], ["O", 0.344, 0.4868, 0.5254], ["O", 0.692, 0.3077, 0.7296], ["Al", 0.3316, 0.63, 0.4999], ["O", 0.598, 0.6706, 0.5722], ["O", 0.8516, 0.1932, 0.5971], ["Al", 0.5226, 0.5017, 0.5276], ["O", 0.094, 0.6437, 0.848], ["Al", 0.455, 0.2528, 0.3739], ["Al", 0.0491, 0.385, 0.4635], ["O", 0.0837, 0.9076, 0.5935], ["Al", 0.8063, 0.4268, 0.5114], ["Al", 0.1128, 0.1831, 0.3977], ["Al", 0.2192, 0.2056, 0.4933], ["O", 0.1016, 0.3105, 0.355], ["Al", 0.4335, 0.2361, 0.6198], ["Al", 0.3863, 0.7278, 0.7571], ["O", 0.0812, 0.5862, 0.6296], ["O", 0.3985, 0.0807, 0.3947], ["O", 0.3339, 0.8351, 0.3999], ["O", 0.3665, 0.8836, 0.6188], ["Al", 0.9814, 0.1418, 0.5961], ["Al", 0.2617, 0.9451, 0.4336], ["O", 0.4797, 0.7446, 0.4681], ["Al", 0.6644, 0.3337, 0.7977], ["Al", 0.6818, 0.1465, 0.7148], ["O", 0.8293, 0.0589, 0.3286], ["Al", 0.9609, 0.0133, 0.3067], ["O", 0.0645, 0.5681, 0.3696], ["O", 0.6047, 0.1365, 0.808], ["O", 0.2816, 0.3072, 0.8415], ["O", 0.3883, 0.7198, 0.8909], ["O", 0.7999, 0.3755, 0.585], ["O", 0.5969, 0.9771, 0.5563], ["Al", 0.1476, 0.3082, 0.286], ["O", 0.3144, 0.2846, 0.3855], ["O", 0.0124, 0.5556, 0.736], ["Al", 0.7286, 0.1232, 0.2952], ["Al", 0.0097, 0.6509, 0.679], ["O", 0.5074, 0.1658, 0.5743], ["O", 0.5551, 0.0259, 0.3136], ["Al", 0.5318, 0.6477, 0.6363], ["O", 0.9179, 0.8276, 0.4934], ["Al", 0.2642, 0.6904, 0.8456], ["O", 0.0896, 0.8115, 0.4171], ["Al", 0.2713, 0.6896, 0.6237], ["Al", 0.2401, 0.3933, 0.7952], ["O", 0.6074, 0.0968, 0.6537], ["Al", 0.5347, 0.6704, 0.4191], ["Al", 0.9848, 0.3848, 0.3472], ["O", 0.5433, 0.709, 0.7628], ["O", 0.7842, 0.1734, 0.2325], ["O", 0.5918, 0.3556, 0.6478], ["Al", 0.6845, 0.89, 0.7671], ["O", 0.6591, 0.8055, 0.379], ["Al", 0.7886, 0.6673, 0.4662], ["O", 0.0666, 0.1412, 0.2634], ["O", 0.9337, 0.7392, 0.7883], ["O", 0.6343, 0.604, 0.2806], ["O", 0.2828, 0.5744, 0.7972], ["O", 0.0268, 0.0988, 0.6594], ["Al", 0.7274, 0.4738, 0.6069], ["O", 0.6956, 0.9591, 0.8284], ["Al", 0.7073, 0.3887, 0.3339], ["O", 0.3474, 0.5737, 0.629], ["O", 0.3507, 0.3831, 0.7431], ["O", 0.8045, 0.3015, 0.3233], ["Al", 0.7642, 0.9843, 0.3915], ["O", 0.0541, 0.8374, 0.6945], ["Al", 0.9507, 0.6419, 0.3937], ["Al", 0.3703, 0.2169, 0.8465], ["Al", 0.2832, 0.4251, 0.5889], ["O", 0.8587, 0.5511, 0.4593], ["O", 0.8522, 0.9567, 0.5745], ["Al", 0.7233, 0.2337, 0.4254], ["O", 0.8571, 0.9447, 0.745], ["Al", 0.2977, 0.1952, 0.7334], ["O", 0.6891, 0.495, 0.5431], ["O", 0.6509, 0.0539, 0.4111], ["O", 0.5511, 0.5401, 0.3764], ["O", 0.5887, 0.5736, 0.6835], ["Al", 0.238, 0.6512, 0.3975], ["Al", 0.3724, 0.4547, 0.3576], ["O", 0.853, 0.4151, 0.8077], ["Al", 0.4853, 0.9831, 0.374], ["O", 0.3712, 0.9902, 0.4969], ["Al", 0.9724, 0.608, 0.8015], ["O", 0.6088, 0.6021, 0.4713], ["O", 0.1005, 0.1303, 0.547], ["O", 0.5318, 0.3237, 0.311], ["O", 0.3543, 0.5918, 0.3819], ["O", 0.399, 0.1623, 0.7775], ["O", 0.054, 0.403, 0.277], ["Al", 0.6684, 0.8637, 0.5746], ["Al", 0.5027, 0.4383, 0.2665], ["O", 0.8287, 0.5684, 0.6622], ["O", 0.861, 0.2053, 0.7217], ["O", 0.3024, 0.7154, 0.5512], ["O", 0.8435, 0.7402, 0.4023], ["Al", 0.6793, 0.4558, 0.7025], ["O", 0.2994, 0.1357, 0.6674], ["O", 0.3479, 0.7491, 0.6944], ["O", 0.1169, 0.0779, 0.7486], ["Al", 0.4137, 0.0202, 0.814], ["Al", 0.4852, 0.1782, 0.5063], ["Al", 0.991, 0.9369, 0.5459], ["O", 0.3403, 0.0544, 0.8666], ["Al", 0.9861, 0.8851, 0.7512], ["O", 0.334, 0.413, 0.2907], ["Al", 0.5, 0.9083, 0.666], ["Al", 0.9705, 0.386, 0.5876], ["O", 0.8213, 0.5648, 0.3425], ["O", 0.409, 0.2847, 0.4984], ["O", 0.5949, 0.961, 0.7307], ["O", 0.1705, 0.0529, 0.4544], ["O", 0.1356, 0.2844, 0.4585], ["Al", 0.4063, 0.9039, 0.5504], ["O", 0.6708, 0.2526, 0.4903], ["O", 0.9651, 0.4063, 0.5188], ["O", 0.6342, 0.3106, 0.3953], ["O", 0.4011, 0.3644, 0.594], ["Al", 0.9476, 0.3729, 0.7572], ["O", 0.5614, 0.3339, 0.8542], ["Al", 0.6721, 0.1519, 0.5897], ["O", 0.3597, 0.8417, 0.7998], ["O", 0.9088, 0.3218, 0.4176], ["Al", 0.9929, 0.9154, 0.4236], ["Al", 0.1166, 0.9913, 0.6518], ["H", 0.9793, 0.3642, 0.2514], ["H", 0.4992, 0.2937, 0.2], ["H", 0.809, 0.7824, 0.2669], ["H", 0.7776, 0.1107, 0.2055], ["H", 0.6492, 0.9019, 0.8581], ["H", 0.3921, 0.7686, 0.9222], ["H", 0.6002, 0.4069, 0.88], ["H", 0.6571, 0.0922, 0.8227]]}, "definitions": "The barrier for holes is the channel's valence edge less the insulator's, and that for electrons is the insulator's conduction edge less the channel's. By our own rule, the glass's valence edge passes over one filled level for every 20 anions, which in oxides usually puts it 0.2 to 0.7 eV under the highest, and with nitrogen can put it further. Its conduction edge passes over up to as many empty levels that are spread over fewer than ten atoms.", "run_times": ["r²SCAN and HSE06 on the channel in our DFT code, 2 runs (3 to 12 atoms): 8 to 30 s each on 16 vCPUs (AMD EPYC, Intel Xeon).", "melt, quench and vibrations of the glass with PET-MAD, 6 runs (125 atoms): 1,840 to 2,189 s each on 4 vCPUs (Intel Xeon).", "r²SCAN relaxation of the glass in our DFT code, 6 runs (125 atoms): 111 to 282 s each on 16 vCPUs (AMD EPYC, Intel Xeon).", "levels of the glass in our DFT code, once with HSE06 and twice with dielectric-dependent PBE0, 6 runs (125 atoms): 141 to 354 s each on 16 vCPUs (AMD EPYC, Intel Xeon).", "melt and quench of the film with PET-MAD, 16 runs (147 atoms): 1,291 to 2,036 s each on 4 vCPUs (AMD EPYC, Intel Xeon).", "relaxation of the sheet on the film with PET-MAD and D3, 16 runs (183 atoms): 588 to 956 s each on 4 vCPUs (AMD EPYC).", "r²SCAN+rVV10 relaxation of the stack in our DFT code, 16 runs (183 atoms): 47 to 216 s each on 16 vCPUs (AMD EPYC, Intel Xeon)."]}